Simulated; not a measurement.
{"formula": "CsBr", "space_group": "Fm-3m", "property": "effective masses", "method": {"name": "r²SCAN+rVV10 without spin–orbit coupling or phonons, as the bare bands' conductivity masses, averaged over each edge's carriers at 300 K", "program": "The DFT code and BoltzTraP2 26.3.1", "known_error": "In our tests against HSE06 with spin–orbit coupling, r²SCAN's mean masses were 8% off for the electrons of 12 semiconductors and 13% off for the holes of nine, which were mostly too light."}, "notes": ["The distance to the next band is the least at one k-point, among the states within 0.1 eV of the edge.", "Spin–orbit coupling splits a degenerate valence top, and in our tests on nine cubic crystals made the holes' density-of-states mass 1.8 times lighter.", "The remaining notes are on the crystal's structure and ground state.", "The gap of a halide in r²SCAN+rVV10 is typically 25 to 35% too narrow, by our tests."], "caution": "Some of these results are doubtful; see the notes after them.", "structure": {"cell": {"a": 7.223}, "sites": [["Cs", "4a", 0, 0, 0], ["Br", "4b", 0.5, 0.5, 0.5]], "relaxed_in": "r²SCAN+rVV10", "starting_structure": "a calculated one from the Materials Project"}, "values": {"electron_mass_mₑ": 0.39, "electron_density_of_states_mass_mₑ": 0.38, "effective_density_of_conduction_states_at_300_K_per_cm3": 5.9e+18, "conduction_bottom_at": "Γ", "distance_to_the_next_conduction_band_eV": 1.9, "hole_mass_mₑ": 2.6, "hole_density_of_states_mass_mₑ": 18, "effective_density_of_valence_states_at_300_K_per_cm3": 1.9e+21, "valence_top_at": "Γ", "distance_to_the_next_valence_band_eV": 0.0}, "ground_state": {"method": "r²SCAN+rVV10", "program": "dft", "energy_above_hull_meV_per_atom": 42, "magnetic_order": "none"}, "notes_on_the_results": {"notes": ["Three bands meet at the valence top, to within 5 meV.", "With spin–orbit coupling the valence top is at X, so the holes' masses may differ from these.", "The remaining notes are on the crystal's structure and ground state.", "The crystal lies 42 meV per atom above another structure of this formula, a measured one (COD 9008788) in space group Pm-3m."]}, "run_times": {"this_property": ["r²SCAN+rVV10 single point with band energies, 6 runs (2 atoms, 5×5×5 k-mesh): from 5 s (bands at 29 k-points) to 11 s (bands at 320 k-points) on 4 vCPUs (AMD EPYC), summing to 45 s.", "BoltzTraP2, band interpolation and Boltzmann transport (2 atoms, 4 bands, 402 irreducible k-points): 28 s on 4 vCPUs (Intel Xeon).", "Together these used 4.9 vCPU-minutes."]}}